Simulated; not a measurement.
{"formula": "Y5Zn2Sn", "space_group": "I4/mcm", "property": "optical response and colour of a metal", "method": {"name": "r²SCAN", "program": "dft", "known_error": "In our tests on 21 metals, its reflectance near 633 nm missed the measured one by 4 percentage points in the median, but by 19 to 28 in copper, TiN and AuAl₂, and in an earlier test by 38 in VN."}, "notes": ["The spectrum is that of independent particles, without local fields or spin–orbit coupling. The free electrons' damping isn't calculated, but taken as 0.1 eV. The transitions between bands are smeared by 0.1 eV, and their lifetimes, which would smooth peaks and dips, are left out.", "A reflectance is a flat surface's at normal incidence, and the colour is that of its mirror reflection in daylight. They and ε are means over polarisations. The film is free-standing and has that mean ε, and the sunlight is AM1.5G. The sphere is far smaller than the wavelength, and a value for a range is a mean over photon energy.", "The lowest plasmon is taken as the first energy at which ε₁ rises through zero with an ε₂ under 2, or under 5 if that zero is sharp. The strongest peak of energy loss can lie far higher. Over 8 eV ε₁ often grazes zero, so the plasmon can be many eV wide, and another zero could have counted. Its energy hasn't been tested against measurement."], "values": {"unscreened_plasma_energy_of_free_electrons_eV": 1.75, "least_unscreened_plasma_energy_over_polarisations_eV": 1.4, "polarisation_of_plasmon_and_onset": "along c", "lowest_plasmon_eV": 13.04, "interband_onset_eV": null, "reflectance_percent": {"450 nm": 41, "550 nm": 39, "633 nm": 52, "650 nm": 54}, "permittivity_at_633_nm": {"ε1": -4.1, "ε2": 11}, "interband_ε2": {"0.5 eV": 64, "0.75 eV": 48, "1 eV": 43, "1.25 eV": 28, "1.5 eV": 18, "2 eV": 10, "3 eV": 7.9, "5 eV": 7.3}, "plasmonic_quality_−ε1/ε2_at_633_nm": 0.38, "colour_CIELAB": {"L*": 70, "a*": 8, "b*": 2, "C*": 8}, "sunlight_absorbed_by_an_opaque_piece_percent": 45, "daylight_through_a_10_nm_film_percent": 44, "width_of_hyperbolic_range_eV": 0.0, "absorption_of_a_small_sphere_in_water_um2_per_um3": {"400 to 700 nm": 24, "700 to 1350 nm": 6.6}, "mean_interband_ε2_from_800_to_2500_nm": 39}, "structure": {"cell": {"a": 8.06, "c": 13.029}, "sites": [["Y", "4c", 0, 0, 0], ["Y", "16l", 0.1576, 0.6576, 0.1445], ["Zn", "8h", 0.3676, 0.8676, 0], ["Sn", "4a", 0, 0, 0.25]], "relaxed_in": "r²SCAN", "starting_structure": "a calculated one from the Alexandria database"}, "ground_state": {"method": "r²SCAN", "program": "dft", "energy_above_hull_meV_per_atom": 4, "magnetic_order": "none"}, "notes_on_the_results": {"notes": ["The free electrons' plasma energy is 1.75 eV (1.4 across c and 2.3 along c). The plasmon is given for light polarised along c, where the crystal conducts best. That polarisation's ε₁ first rises through zero at 0.35 eV, but with an ε₂ of 72 that is too damped to count as a plasmon. The lowest zero that is sharp, or has little loss, is the plasmon at 13.04 eV.", "For light polarised along c, the ε₂ of the transitions between bands is already over 1 at 0.3 eV, the lowest energy that is looked at, so no onset is given. A clear window, in which it stays under 1 just above the plasmon, is looked for only where the plasmon lies under 5 eV.", "At 633 nm, depending on the polarisation, it reflects 49% across c and 59% along c, a contrast of 10 points.", "Between 0.5 and 5 eV, a small sphere of it in water absorbs with its most prominent peak at 2.06 eV, where its cross-section for each volume is 25 μm² per μm³ and ε is −1.3 + 6.4i for the polarisation that absorbs most. By 5 eV that cross-section has risen further, to 64. The sphere's plasmon needs ε₁ near −3.5 and a small ε₂.", "From 2.12 eV to 3.46 eV, ε₁ is negative for one polarisation and positive for another, and that is the widest of several such stretches. But to count as hyperbolic it has to be larger in size than ε₂ in both, and no such range is 0.05 eV wide. Within that stretch it comes nearest at 2.98 eV, where ε is 2.6 + 8.2i across c and −2.4 + 7.6i along c."]}, "run_times": {"this_property": ["r²SCAN single point with independent-particle optics (16 atoms, 144 k-points, 36-point k-mesh for the optics, 260 bands, k·p interpolation between the k-points): 1.9 min on 4 vCPUs (AMD EPYC)."]}}